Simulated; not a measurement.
{"formula": "Cs2In2As2O7", "space_group": "Imm2", "property": "orbital make-up of the electronic states", "method": {"name": "r²SCAN, with Löwdin's projections of the states", "program": "our DFT code", "known_error": "In our tests on 61 crystals, our DFT code and VASP agreed within 0.05 eV on a centre and 1 point on a share nine times in ten, but another choice of orbitals often changes a share by 10 to 60% of itself, and typically moves a centre by 0.1 eV, or by 0.3 for an early metal's d and 0.7 for a metal's p."}, "notes": ["Our DFT code projects the states on free atoms' orbitals, made orthogonal by Löwdin's method, and our own script averages over energy, so counts and shares are approximate.", "A shell's centre is the mean energy of the middle 80% of its filled states, over all its element's atoms, and its marks are the means around their 10% and 90% points. Its count includes its share of the bonds, so a formally empty shell has one too.", "What a shell has below the lowest energy that is counted, as in the 2s bands of N, O and F, is left out, so its count can be short.", "Energies are from the valence-band top, and states are counted down to −12 eV, or −17 for Cs 5p, In 5s and As 4s. A shell may have gaps between its marks, so its centre is a mean and needn't be a level. Weight in a distant band can pull a mark far out, and the centre too.", "The shares of the highest filled and the lowest empty state are means over any states that are degenerate with them. Those within 0.3 eV can differ, since a flatter band nearby can outweigh that state.", "The rest of the states lies in shells that aren't named, such as most elements' outer s, or in no orbital, as between the atoms. Most metals' empty p shells aren't projected on, so their neighbours' counts and shares take in part of that weight.", "The empty d shell of Cs isn't projected on, so the other atoms' shares take in part of that weight.", "These states are calculated without spin–orbit coupling, which would split Cs 5p and In 5p.", "The remaining notes are on the crystal's structure and ground state.", "The gap in r²SCAN is typically 20 to 30% too narrow, by our tests."], "values": {"filled_shells": {"Cs 5p": {"electrons_per_atom": 5.9, "centre_eV": -7.06, "lower_mark_eV": -7.3, "upper_mark_eV": -6.6}, "In 5s": {"electrons_per_atom": 0.6, "centre_eV": -5.04, "lower_mark_eV": -7.3, "upper_mark_eV": -2.9}, "In 5p": {"electrons_per_atom": 0.8, "centre_eV": -3.18, "lower_mark_eV": -6.1, "upper_mark_eV": -1.5}, "As 4s": {"electrons_per_atom": 1.2, "centre_eV": -6.75, "lower_mark_eV": -9.3, "upper_mark_eV": -0.2}, "As 4p": {"electrons_per_atom": 1.8, "centre_eV": -3.38, "lower_mark_eV": -5.2, "upper_mark_eV": -0.2}, "O 2p": {"electrons_per_atom": 5.0, "centre_eV": -2.4, "lower_mark_eV": -5.5, "upper_mark_eV": -0.7}}, "shares_within_0.3_eV_of_the_valence_band_top_percent": {"O 2p": 60, "As 4p": 20, "As 4s": 14, "In 5p": 1, "the rest": 5}, "shares_within_0.3_eV_of_the_conduction_band_bottom_percent": {"In 5s": 34, "O 2p": 16, "As 4p": 13, "In 5p": 3, "As 4s": 1, "the rest": 34}, "shares_of_the_highest_filled_state_percent": {"O 2p": 60, "As 4p": 20, "As 4s": 15, "In 5p": 1, "the rest": 4}, "shares_of_the_lowest_empty_state_percent": {"In 5s": 37, "As 4p": 12, "O 2p": 9, "In 5p": 1, "As 4s": 1, "the rest": 39}}, "structure": {"cell": {"a": 5.786, "b": 10.687, "c": 9.593}, "sites": [["Cs", "2a", 0, 0, 0], ["Cs", "2b", 0, 0.5, 0.1649], ["In", "4d", 0, 0.1688, 0.3975], ["As", "4d", 0, 0.273, 0.7309], ["O", "2a", 0, 0, 0.3054], ["O", "4d", 0, 0.1486, 0.6101], ["O", "8e", 0.23, 0.2178, 0.8366]], "relaxed_in": "r²SCAN", "starting_structure": "a calculated one, made by putting other elements into a structure from the Materials Project or the Crystallography Open Database and relaxing it with the learned potential PET-OMat"}, "ground_state": {"method": "r²SCAN", "program": "our DFT code", "energy_above_hull_meV_per_atom": 70, "magnetic_order": "none"}, "notes_on_the_results": {"notes": ["The highest energy at which Cs 5p holds most of the states is −6.79 eV, and the next band begins 1.30 eV above that."]}, "run_times": {"this_property": ["Our DFT code, r²SCAN single point with density of states (13 atoms, 5×5×5 k-mesh, 11×11×11 k-mesh for the density of states): 32 s on 16 vCPUs (AMD EPYC)."]}}